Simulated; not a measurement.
{"formula": "Y3Co2Ga4", "space_group": "C2/m", "property": "magnetic moments under pressure", "method": {"name": "r²SCAN, from cells of slightly less and more volume with the shape and atoms relaxed, at 0 K", "program": "dft", "known_error": "In our tests of r²SCAN on three strongly magnetic metals, the net moment's fall with pressure was within 12% of the measured one in two of them, but three times too small in YFe₂, and in 29 crystals whose d ln m/d ln V was 1 or more, another meta-GGA found no magnetic order in half, and typically differed by a factor of two in the rest."}, "notes": ["The remaining notes are on the crystal's structure and ground state.", "r²SCAN puts the magnetic metals Cr, Fe and Co too low in energy beside many of their compounds, so one that has been made can seem unstable, most of all where that element is among its competing phases.", "r²SCAN can give a metal moments that are too large, or that the real one lacks, and can choose the wrong order."], "caution": "The crystal's structure or ground state is in some doubt; see the notes after the results.", "values": {"log_moment_slope_with_log_volume": 1.1, "hydrostatic_bulk_modulus_GPa": 82.5}, "structure": {"cell": {"a": 10.523, "b": 4.249, "c": 8.198, "beta": 106.82}, "sites": [["Y", "2a", 0, 0, 0], ["Y", "4i", 0.3717, 0, 0.3115], ["Co", "4i", 0.3175, 0, 0.647], ["Ga", "4i", 0.1013, 0, 0.4112], ["Ga", "4i", 0.28, 0, 0.9244]], "relaxed_in": "r²SCAN", "starting_structure": "a calculated one from the Open Quantum Materials Database"}, "ground_state": {"method": "r²SCAN", "program": "dft", "energy_above_hull_meV_per_atom": 33, "magnetic_order": "antiferromagnetic"}, "notes_on_the_results": {"notes": ["With 2% less and more volume (steps of 0.02 in ln V), and the shape and atoms relaxed, in the same magnetic order, the pressure changes by +1.72 and −1.58 GPa, which is a bulk modulus of 82.5 GPa. Each 1% of volume changes a by 0.41%, b by 0.25% and c by 0.35%, and the angles too.", "The integral of the spin density's size, which is 0.45 μB per atom, changes by −2.32% when squeezed and by +2.08% when stretched, so d ln m/d ln V is 1.10.", "The remaining notes are on the crystal's structure and ground state.", "In its magnetic order, a distortion shifts atoms by up to 0.03 Å, which is averaged out in the structure that is given."]}, "run_times": {"this_property": ["r²SCAN relaxation in a fixed cell, 9 runs (18 atoms, 270 k-points, spin-polarised): from 2.3 min (2 steps) to 6.0 min (5 steps) on 16 vCPUs (AMD EPYC), summing to 32 min."]}}